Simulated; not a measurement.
{"formula": "Al2AsP", "space_group": "P-4m2", "property": "point defect", "of": {"defect": "As vacancy"}, "method": {"name": "HSE06 supercell at one k-point, with the atoms held where r²SCAN left them after a search in PBEsol, and corrected for its size", "program": "VASP 6.6.1, with our DFT code for the band gap and the permittivities, and pydefect 0.10.1 for the correction", "known_error": "Seven anion vacancies' levels were 0.5 eV from measured ones on average."}, "notes": ["Charges from +3 to −3 were calculated, in a supercell of 48 atoms whose images lie 10.4 Å apart. There, at one mean-value k-point, away from Γ, VASP relaxed 19 defect structures with PBEsol, and then, with r²SCAN, the best at each charge that the defect held. A relaxation stops, often at its first step in the second functional, once it is predicted to gain under 4 meV more in the first or 8 meV in the second, and that gain is counted. One that runs out of steps may have up to 50 meV left. The size correction (after Kumagai and Oba) uses a static permittivity of 9.8 to 9.9 by axis.", "The remaining notes are on the crystal's structure and ground state.", "The gap in r²SCAN is typically 20 to 30% too narrow, by our tests."], "caution": "Some of these results are doubtful; see the notes after them.", "structure": {"cell": {"a": 3.943, "c": 5.578}, "sites": [["Al", "2g", 0, 0.5, 0.2581], ["As", "1a", 0, 0, 0], ["P", "1c", 0.5, 0.5, 0.5]], "relaxed_in": "r²SCAN", "starting_structure": "a calculated one, made by putting other elements into a structure from the Materials Project or the Crystallography Open Database and relaxing it with the learned potential PET-OMat"}, "values": {"host_band_gap_eV": 1.92, "stable_charges": [3, 1, -1], "further_charges_may_be_stable": true, "transition_levels": [{"charges": "+3/+1", "above_valence_band_eV": 0.31, "below_conduction_band_eV": 1.6}, {"charges": "+1/-1", "above_valence_band_eV": 1.33, "below_conduction_band_eV": 0.58}]}, "ground_state": {"method": "r²SCAN", "program": "our DFT code", "energy_above_hull_meV_per_atom": 7, "magnetic_order": "none"}, "notes_on_the_results": {"notes": ["VASP then ran HSE06 on five of the defect's structures and on the perfect cell, with the atoms held. Those are the states that were stable in r²SCAN or might become so, and the hybrid hasn't tested any other charge. The valence-band top is the perfect cell's highest level, moved by r²SCAN's step from its k-point to the true top, and the gap of 1.9 eV is HSE06's by our DFT code.", "As the Fermi level rises through the gap, the defect's charge goes from +3 to +1, then −1. (+3/+1) lies 0.31 eV above the valence-band top and 1.60 eV below the conduction-band bottom. It takes more than one electron at once, but there the charge +2 lies 0.07 eV higher, so near that a negative U isn't shown. (+1/−1) lies 1.33 eV above the valence-band top and 0.58 eV below the conduction-band bottom. It takes more than one electron at once, but there the charge 0 lies 0.01 eV higher, so near that a negative U isn't shown.", "Counting from the valence-band top, the study from r²SCAN's energies, in the same gap, has (+3/+1) at 0.25 eV; (+1/0) at 1.31 eV; (0/−1) at 1.41 eV.", "At a charge of +3, its 4 nearest Al (at first 2.44 Å away) move about 0.5 Å outwards. At a charge of +1, its 4 nearest Al (at first 2.44 Å away) move about 0.05 Å inwards. At a charge of −1, its 4 nearest Al (at first 2.44 Å away) move about 0.3 Å inwards.", "Another form of this crystal is 3 meV per atom lower, so this one may be unstable to a distortion that this supercell can't hold."]}, "run_times": {"this_property": ["Our DFT code, r²SCAN single point (4 atoms, 96 k-points): 5 s on 4 vCPUs (AMD EPYC).", "Our DFT code, HSE06 single point (4 atoms, 108 k-points): 10 s on 16 vCPUs (AMD EPYC).", "Our DFT code, r²SCAN single point with band energies (4 atoms, 216 k-points, bands at 4 k-points): 6 s on 4 vCPUs (AMD EPYC).", "Our DFT code, r²SCAN DFPT Γ-point phonons, permittivity and Born charges with their ground state (4 atoms, 245 k-points, 700-point k-mesh for the density and further k-points of its own for the field's response): 57 s on 4 vCPUs (AMD EPYC).", "pydefect, finite-size charge corrections, 27 runs: 2 to 3 s each on 4 vCPUs (AMD EPYC), summing to 61 s.", "Its runs, timed or not, include those on the perfect crystal, and the semilocal search for the defect's structures."]}}